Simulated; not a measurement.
{"step": "cyclo[CH(SiCl2)CHCHCHCH]* → (Cp)* + SiCl2*", "abbreviations": {"Cp": "cyclopentadienyl, C5H5"}, "face": "NiSi(010)", "about": "Part of a network of reactions for the thermal atomic layer deposition of NiSi on itself. The slab was cut from the crystal at rev-vdW-DF2's lattice (a = 5.156, b = 3.364, c = 5.600 Å), and is 6.7 Å thick, with its lowest 40% of atoms held and Ni and Si outermost. In rev-vdW-DF2 its surface energy is 16% above that of the lowest face that was tried, (111), at chemical potentials midway between those of the film's equilibria with its two neighbouring solids. In rev-vdW-DF2's tests of this slab with Cl, CO and an adatom, a finer k-mesh than the energies' moved an energy of adsorption by up to 0.01 eV (0.9%), a wider cell (where the site was the same) by 0.05 eV (3.9%), and more held layers by 0.03 eV (2.3%), where the percentages are of those energies' mean size. Large adsorbates in the wide cell also shift the top atoms sideways, by up to 0.5 Å, which those tests don't cover. ", "method": "Plane-wave PAW DFT in our DFT code. rev-vdW-DF2 made the structures and vibrations, from starts that learned potentials proposed, and r²SCAN+rVV10, optB88-vdW and RPBE are single points on those structures. optB88-vdW is close kin to rev-vdW-DF2, so their agreement shows little, and RPBE has no dispersion, so it binds large fragments too weakly. A star marks what is adsorbed. Each fragment is alone in its cell on a clean face, where a film that grows is crowded and rough. Energies are electronic, with no zero-point energy unless they say so. The slab is Ni40Si40, with its lowest 32 atoms held, in a cell of 1.16 nm² by 22.5 Å, with a dipole correction. Its k-mesh is 2×2 shifted for structures and 3×3 shifted for energies, which are extrapolated from a Gaussian smearing of 0.2 eV. Each energy had a search for lower electronic states. rev-vdW-DF2's also tested for a magnet, and the other methods have spin only where it found one. Wavenumbers are with the slab held still, so by the reduced mass the stretch of a bond to one of its atoms is too low, by up to about half where that atom is much the lighter. Reactants and products are each at their lowest found, and apart, from runs that aren't among those timed here. Atoms count as bonded within 1.22 times the sum of their covalent radii plus 0.1 Å, and hollows of different stacking aren't told apart.", "search": "The learned potential PET-MAD began 18 scans and 40 guesses with the bonds half made, and refined the lowest, which it also tried at 24 other places. Another learned potential climbed from 32 copies of the lowest tops. DFT tried 4 of the lowest paths, and a lower one may exist. Moves between sites and conformers are taken to be faster than the step. One calculator jumped between all these structures, which is the likely cause of any warning on its trajectory's energy.", "known_errors": ["Against 15 barriers of small molecules on Ru, Rh, Ir and NiAl, derived from measurements (three are those of functionals that match molecular beams, one of them RPBE), the mean absolute error was 0.41 eV (46% of the mean size) in rev-vdW-DF2, 0.50 (55%) in r²SCAN+rVV10, 0.35 (39%) in optB88-vdW and 0.16 (18%) in RPBE. On average rev-vdW-DF2 put the 7 from the gas 0.56 eV (77%) too low, the 5 splittings on the surface 0.29 eV (31%) too low and the 3 recombinations 0.28 eV (22%) too high. In rev-vdW-DF2, 29 differences between them of over 0.2 eV (0.87 on average) were 58% off, and 86% had the right sign. So rev-vdW-DF2 missed our pass mark (0.2 eV and 25%, with differences under 50% off and 85% right in sign). RPBE met it. Trends between faces are barely tested. No measured case had a halogen, a precursor or a large ligand, or was on Mo or a silicide.", "A random 162 steps were searched again on PET-MAD alone, about three times as hard and from another seed. In rev-vdW-DF2 its top was over 0.1 eV lower (about 14% of a typical barrier) in 24, and that much higher in 11. Only 10 of the lower ones were converged saddles that lead to the products, and those were at most 0.5 eV lower.", "As a test of the program alone, VASP made r²SCAN+rVV10 single points on the same structures for 1099 steps of smaller fragments without spin. Its barriers differed from our DFT code's by a mean 0.004 eV (0.6% of their mean size), and by at most 0.03."], "outcome": "The top is a saddle that was converged on DFT's forces, with a negative curvature along its mode. DFT relaxations from its two sides gave the structures before and after it. Those could stop at 0.05 eV/Å, so either may be a shelf and no true minimum.", "top_above_the_reactants_eV": {"rev-vdW-DF2": 0.94, "r²SCAN+rVV10": 1.01, "optB88-vdW": 1.01, "RPBE": 0.95, "range": "0.07 eV, 7% of their mean size (0.07 eV without RPBE)"}, "reaction_energy_eV": {"rev-vdW-DF2": -0.15, "r²SCAN+rVV10": -0.33, "optB88-vdW": -0.11, "RPBE": -0.34, "range": "0.23 eV, 99% of their mean size (0.22 eV without RPBE)", "signs": "agree"}, "rates": {"about": "By transition-state theory, at kT/h over the highest in free energy of the top and the two sides, with no tunnelling, diffusion or count of equivalent paths. Where two fragments meet, a constant is per site, and is to be multiplied by both coverages. The adsorbate's atoms vibrate harmonically on a rigid slab, with imaginary modes and those under 50 cm⁻¹ raised to that, which understates the entropy of what is loosely bound.", "°C": [200, 300, 400], "forward": {"rev-vdW-DF2_zero_point_change_to_the_top_eV": -0.04, "rev-vdW-DF2_prefactor_over_the_top_at_300_°C_per_s": "5.7e+12", "log10_rate_constant_per_s": {"rev-vdW-DF2": [3.1, 4.8, 6.0], "r²SCAN+rVV10": [2.4, 4.2, 5.5], "optB88-vdW": [2.3, 4.2, 5.5], "RPBE": [3.0, 4.8, 6.0], "range": [0.8, 0.6, 0.5], "range_without_RPBE": [0.8, 0.6, 0.5]}}, "backward": {"rev-vdW-DF2_zero_point_change_to_the_top_eV": -0.02, "rev-vdW-DF2_prefactor_over_the_top_at_300_°C_per_s": "6.2e+12", "log10_rate_constant_per_s": {"rev-vdW-DF2": [1.4, 3.4, 4.8], "r²SCAN+rVV10": [-1.3, 1.2, 2.9], "optB88-vdW": [1.0, 3.1, 4.6], "RPBE": [-0.7, 1.7, 3.3], "range": [2.7, 2.2, 1.9], "range_without_RPBE": [2.7, 2.2, 1.9]}}}, "in_rev-vdW-DF2": {"apart": {"cyclo[CH(SiCl2)CHCHCHCH]*": "Si to 1 Ni; C to 1 Si (×2); C to 1 Ni (×2)", "(Cp)*": "C to 1 Si (×3); C to 1 Ni (×2)", "SiCl2*": "Cl to 1 Ni; Si to 2 Si"}, "along_the_path": {"before": {"eV_against_the_top_on_the_structures_mesh": -0.82, "parting_Si2–C4_Å": 1.89, "bonded": "Cl to 1 Ni; Si to 2 Ni and 1 Si; C to 1 Si (×2); C to 1 Ni (×2)"}, "top": {"eV_against_the_top_on_the_structures_mesh": 0.0, "parting_Si2–C4_Å": 2.23, "bonded": "Si to 2 Ni and 1 Si; C to 1 Ni (×3); C to 1 Si (×2)"}, "after": {"eV_against_the_top_on_the_structures_mesh": -0.37, "parting_Si2–C4_Å": 3.01, "bonded": "Cl to 1 Ni; Si to 2 Ni and 2 Si; C to 1 Ni (×3); C to 1 Si (×2)"}}, "at_the_top": {"bonds_to_the_slab_Å": {"Si2–Ni(s)": [2.27, 2.35], "Si2–Si(s)": [2.73], "C4–Ni(s)": [2.28], "C6–Si(s)": [1.94], "C8–Si(s)": [1.97], "C10–Ni(s)": [2.18], "C12–Ni(s)": [2.14]}, "own_bonds_Å": {"Cl1–Si2": 2.12, "Si2–Cl3": 2.11, "Si2–C4": 2.23, "C4–C6": 1.55, "C6–C8": 1.56, "C8–C10": 1.51, "C4–C12": 1.49, "C10–C12": 1.4}, "bader_charge_e": -1.31, "bader_charges_e": {"Cl1": -0.72, "Si2": 1.61, "Cl3": -0.74, "C4": -0.34, "C6": -0.59, "C8": -0.55, "C10": -0.12, "C12": -0.1}, "work_function_eV": {"clean": 5.01, "with_it": 4.62}, "d_band_centre_of_the_bonded_atoms_when_clean_eV": -1.77, "largest_move_of_a_slab_atom_Å": 0.24, "wavenumbers_cm-1": "133i 44 76 92 118 138 191 195 235 280 290 369 423 455 479 560 620 701 732 806 844 876 913 959 984 1013 1032 1061 1082 1139 1187 1213 1288 1384 2899 2915 2981 3060 3085", "structure_Å": "Cl1 0.00 0.00 2.97; Si2 1.23 -1.24 1.76; Cl3 2.84 -1.65 3.04; C4 -0.07 -3.02 2.17; H5 0.13 -2.69 3.21; C6 -1.54 -2.80 1.73; H7 -2.08 -2.13 2.41; C8 -2.19 -4.22 1.70; H9 -2.90 -4.34 2.53; C10 -1.04 -5.17 1.89; H11 -1.20 -6.17 2.31; C12 0.17 -4.49 2.10; H13 1.03 -4.93 2.59; Si(s) 2.32 0.62 0.07; Ni(s) 0.18 -0.28 -0.12; Ni(s) 0.93 -2.80 0.13; Si(s) -1.36 -1.98 -0.01; Si(s) -3.26 -4.44 0.06; Ni(s) 0.25 -5.32 0.14"}}, "run_times": ["a search for a fragment's poses with the learned potential PET-MAD (93 atoms): 961 s on 16 vCPUs (AMD EPYC).", "a search for a step's saddles with the learned potential PET-MAD (93 atoms): 830 s on 16 vCPUs (Intel Xeon).", "rev-vdW-DF2 search for a saddle and its ends in our DFT code, with the learned potential PET-MAD choosing the steps, 2 runs (93 atoms): 673 to 704 s each on 16 vCPUs (AMD EPYC, Intel Xeon).", "rev-vdW-DF2 relaxation of a slab in our DFT code (80 atoms): 40 s on 16 vCPUs (Intel Xeon).", "rev-vdW-DF2 single point on a slab in our DFT code, with a search for lower electronic states, 3 runs (80 to 93 atoms): 25 to 770 s each on 16 vCPUs (AMD EPYC, Intel Xeon).", "r²SCAN+rVV10 single point on a slab in our DFT code, with a search for lower electronic states, 2 runs (80 to 93 atoms): 133 to 243 s each on 16 vCPUs (AMD EPYC, Intel Xeon).", "optB88-vdW single point on a slab in our DFT code, with a search for lower electronic states, 2 runs (80 to 93 atoms): 48 to 87 s each on 16 vCPUs (Intel Xeon).", "RPBE single point on a slab in our DFT code, with a search for lower electronic states, 2 runs (80 to 93 atoms): 28 to 214 s each on 16 vCPUs (AMD EPYC, Intel Xeon).", "searches for saddles and their ends with a learned potential, and not DFT (93 atoms): 24 s on one shared H100.", "rev-vdW-DF2 force constants of an adsorbate by finite differences in our DFT code, 3 runs (93 atoms): 325 to 521 s each on 16 vCPUs (AMD EPYC, Intel Xeon)."]}